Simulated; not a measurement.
{"formula": "LiBa4Mo2N7", "space_group": "P2/c", "property": "orbital make-up of the electronic states", "method": {"name": "r²SCAN, with Löwdin's projections of the states", "program": "our DFT code", "known_error": "In our tests on 61 crystals, our DFT code and VASP agreed within 0.05 eV on a centre and 1 point on a share nine times in ten, but another choice of orbitals often changes a share by 10 to 60% of itself, and typically moves a centre by 0.1 eV, or by 0.3 for an early metal's d and 0.7 for a metal's p."}, "notes": ["Our DFT code projects the states on free atoms' orbitals, made orthogonal by Löwdin's method, and our own script averages over energy, so counts and shares are approximate.", "A shell's centre is the mean energy of the middle 80% of its filled states, over all its element's atoms, and its marks are the means around their 10% and 90% points. Its count includes its share of the bonds, so a formally empty shell has one too.", "What a shell has below the lowest energy that is counted, as in the 2s bands of N, O and F, is left out, so its count can be short.", "Energies are from the valence-band top, and states are counted down to −12 eV, or −17 for Ba 5p. A shell may have gaps between its marks, so its centre is a mean and needn't be a level. Weight in a distant band can pull a mark far out, and the centre too.", "The shares of the highest filled and the lowest empty state are means over any states that are degenerate with them. Those within 0.3 eV can differ, since a flatter band nearby can outweigh that state.", "The rest of the states lies in shells that aren't named, such as most elements' outer s, or in no orbital, as between the atoms. Most metals' empty p shells aren't projected on, so their neighbours' counts and shares take in part of that weight.", "The empty d shell of Ba is projected on for the shares, and not for the counts.", "The d shell of Ba is wide enough to take in part of the neighbours' states, so its weight in the filled states can be too high.", "These states are calculated without spin–orbit coupling, which would split Ba 5p.", "The remaining notes are on the crystal's structure and ground state.", "The gap in r²SCAN is typically 20 to 30% too narrow, by our tests."], "structure": {"cell": {"a": 10.401, "b": 6.456, "c": 17.253, "beta": 117.31}, "sites": [["Li", "4g", 0.1352, 0.0367, 0.2604], ["Ba", "2e", 0, 0.5112, 0.25], ["Ba", "2f", 0.5, 0.8089, 0.25], ["Ba", "4g", 0.1972, 0.3511, 0.1208], ["Ba", "4g", 0.2408, 0.2202, 0.4843], ["Ba", "4g", 0.3465, 0.2717, 0.9251], ["Mo", "4g", 0.019, 0.1695, 0.5985], ["Mo", "4g", 0.4526, 0.2726, 0.3461], ["N", "2a", 0, 0, 0], ["N", "2f", 0.5, 0.2582, 0.25], ["N", "4g", 0.0682, 0.0268, 0.8473], ["N", "4g", 0.0743, 0.4217, 0.934], ["N", "4g", 0.2079, 0.2185, 0.6758], ["N", "4g", 0.2565, 0.3145, 0.307], ["N", "4g", 0.444, 0.4878, 0.0831], ["N", "4g", 0.4807, 0.0333, 0.0908]], "relaxed_in": "r²SCAN", "starting_structure": "a measured one from the Crystallography Open Database"}, "values": {"filled_shells": {"Ba 5p": {"electrons_per_atom": 5.9, "centre_eV": -11.97, "lower_mark_eV": -13.4, "upper_mark_eV": -11.1}, "Mo 4d": {"electrons_per_atom": 4.1, "centre_eV": -3.26, "lower_mark_eV": -5.9, "upper_mark_eV": -2.4}, "N 2p": {"electrons_per_atom": 4.3, "centre_eV": -1.75, "lower_mark_eV": -3.6, "upper_mark_eV": -0.3}}, "shares_within_0.3_eV_of_the_valence_band_top_percent": {"N 2p": 89, "Ba 5d": 6, "Mo 4d": 1, "the rest": 4}, "shares_within_0.3_eV_of_the_conduction_band_bottom_percent": {"Ba 5d": 40, "Mo 4d": 36, "N 2p": 18, "the rest": 6}, "shares_of_the_highest_filled_state_percent": {"N 2p": 91, "Ba 5d": 4, "the rest": 5}, "shares_of_the_lowest_empty_state_percent": {"Ba 5d": 42, "Mo 4d": 37, "N 2p": 15, "the rest": 6}}, "ground_state": {"method": "r²SCAN", "program": "our DFT code", "energy_above_hull_meV_per_atom": 0, "magnetic_order": "none"}, "notes_on_the_results": {"notes": ["The highest energy at which Ba 5p holds most of the states is −10.98 eV, and the next band begins 6.55 eV above that."]}, "run_times": {"this_property": ["Our DFT code, r²SCAN single point with density of states, 2 runs (56 atoms, 36 k-points, 216-point k-mesh for the density of states): 4.7 to 5.4 min each on 16 vCPUs (AMD EPYC).", "Of these, the runs added for the analysis of the shells (methods run: r²SCAN) used 87 vCPU-minutes.", "Of these, the runs added for the analysis of the band edges (methods run: r²SCAN) used 75 vCPU-minutes.", "A calculation may also rest on runs that weren't added for it."]}}